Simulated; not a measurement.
{"formula": "C32H26N2O2S4", "space_group": "P-1", "property": "band gap under pressure", "method": {"name": "r²SCAN+rVV10, from cells of slightly less and more volume with the shape and atoms relaxed, at 0 K", "program": "dft", "known_error": "In our tests of r²SCAN on nine mostly stiff crystals without moments, the gap's dE/d ln V was on average 1.0 eV from the measured one and its dE/dP 7 meV per GPa, though a soft crystal's error per GPa can be many times that."}, "notes": ["Its molecules, chains or layers are only weakly bound to one another, so the modulus, and any slope per GPa, is rough."], "caution": "Some of these results are doubtful; see the notes after them.", "structure": {"cell": {"a": 7.295, "b": 7.836, "c": 11.715, "alpha": 88.25, "beta": 82.59, "gamma": 83.8}, "sites": [["C", "2i", 0.0107, 0.0299, 0.0522], ["C", "2i", 0.0116, 0.4264, 0.8891], ["C", "2i", 0.0233, 0.3529, 0.7779], ["C", "2i", 0.0931, 0.1045, 0.2433], ["C", "2i", 0.1302, 0.621, 0.285], ["C", "2i", 0.138, 0.8633, 0.8789], ["C", "2i", 0.1564, 0.4752, 0.0651], ["C", "2i", 0.1678, 0.399, 0.9516], ["C", "2i", 0.1877, 0.2539, 0.7324], ["C", "2i", 0.2061, 0.7239, 0.6889], ["C", "2i", 0.2905, 0.5266, 0.239], ["C", "2i", 0.304, 0.4544, 0.1301], ["C", "2i", 0.3185, 0.84, 0.6078], ["C", "2i", 0.3263, 0.299, 0.9032], ["C", "2i", 0.3363, 0.2271, 0.7945], ["C", "2i", 0.4456, 0.7404, 0.5143], ["H", "2i", 0.1208, 0.6514, 0.6425], ["H", "2i", 0.1182, 0.6791, 0.3689], ["H", "2i", 0.1936, 0.2003, 0.6477], ["H", "2i", 0.221, 0.9325, 0.5685], ["H", "2i", 0.295, 0.6345, 0.7365], ["H", "2i", 0.3675, 0.6639, 0.4652], ["H", "2i", 0.4093, 0.5081, 0.2864], ["H", "2i", 0.4005, 0.9112, 0.6578], ["H", "2i", 0.4334, 0.3807, 0.0978], ["H", "2i", 0.446, 0.2749, 0.9494], ["H", "2i", 0.4629, 0.1506, 0.7595], ["H", "2i", 0.4474, 0.346, 0.4502], ["H", "2i", 0.5152, 0.8286, 0.454], ["O", "2i", 0.2901, 0.8154, 0.9078], ["N", "2i", 0.0802, 0.824, 0.7752], ["S", "2i", 0.1905, 0.1143, 0.3611], ["S", "2i", 0.2056, 0.9919, 0.1224]], "relaxed_in": "r²SCAN+rVV10", "starting_structure": "a measured one from the Crystallography Open Database"}, "values": {"gap_slope_with_pressure_meV_per_GPa": -47.6, "gap_slope_with_log_volume_eV": 0.54, "least_direct_gap_slope_with_log_volume_eV": 0.54, "hydrostatic_bulk_modulus_GPa": 11.3}, "ground_state": {"method": "r²SCAN+rVV10", "program": "dft", "energy_above_hull_meV_per_atom": 157, "band_gap_eV": 0.85, "magnetic_order": "none"}, "notes_on_the_results": {"notes": ["With 2% less and more volume (steps of 0.02 in ln V), and the shape and atoms relaxed, the pressure changes by +0.25 and −0.20 GPa, which is a bulk modulus of 11.3 GPa. Each 1% of volume changes a by 0.19%, b by 0.47% and c by 0.37%, and the angles too.", "The r²SCAN+rVV10 gap changes by −11 meV when squeezed and by +11 meV when stretched, so dE/d ln V is 0.54 eV and dE/dP is −47.6 meV per GPa.", "The gap stays direct, so the least direct gap has nearly the same slope.", "A slope of under 1 eV in the volume is within the method's error, so even its sign is unsure.", "The remaining notes are on the crystal's structure and ground state.", "Its volume ends 7% smaller than in the measured structure from which it began. The calculation leaves out thermal and zero-point expansion.", "In our tests on crystals of molecules, so narrow a gap in r²SCAN+rVV10 was typically 25 to 40% narrower than HSE06's, which may itself be too narrow."]}, "run_times": {"this_property": ["r²SCAN+rVV10 relaxation in a fixed cell, 11 runs (66 atoms, 72 k-points): from 44 s (1 step) to 3.6 min (10 steps) on 16 vCPUs (Intel Xeon), summing to 24 min.", "r²SCAN+rVV10 single point with band energies, 3 runs (66 atoms, bands at 38 k-points): from 18 s (40 k-points) to 54 s (36 k-points) on 16 vCPUs (Intel Xeon), summing to 1.8 min.", "Together these used 6.8 vCPU-hours."]}}